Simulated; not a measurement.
{"property": "adsorption energy", "adsorbate": "Ru(chd)(CO)3", "adsorbate_name": "tricarbonyl(1,3-cyclohexadiene)ruthenium", "adsorbate_formula": "C9H8O3Ru", "surface": "bare α-MoO₃(010)", "series": ["Adsorption of compounds of Ru on bare α-MoO₃(010), changing the ligands", "Adsorption of Ru(chd)(CO)3 on bare oxides, changing the oxide"], "definition": "The energy of the slab with one adsorbate, less those of the relaxed clean slab and the free adsorbate, so that a negative one means binding. It has no zero-point, thermal or spin–orbit term.", "method": "Plane-wave PAW DFT, with a dipole correction and Gaussian smearing of 0.01 eV, extrapolated to none. r²SCAN+rVV10 relaxed the slabs at a cutoff of 570 eV with a shifted 2×2 mesh. rev-vdW-DF2, RPBE-D3 and HSE06-D3 are self-consistent single points on those structures, at 510 eV. D3 is the dftd3 library's, with zero damping for RPBE and Becke–Johnson damping for HSE06. The free adsorbate is in a box, at Γ, relaxed from a conformer that the learned potential OrbMol chose. The DFT code's cutoffs are the middle of a smooth edge, and its single points have its search for lower electronic states. The slab's runs have no spin, and that with the adsorbate was tested for a magnetic state. This state may have a partly filled band, so it and the clean slab also had single points with a shifted 4×4 mesh. Those move its energy in r²SCAN+rVV10 only by 0.02 eV (4% of the first value), and the first mesh's values are kept.", "slab": "The slab was cut from the bulk crystal, with one double layer of octahedra, of which the lower Mo and two in three of their O are held. Its cell has 54 O and 18 Mo, and one adsorbate on one side, which is 0.77 per nm².", "search": "The learned potential PET-MAD with D3 and another learned potential proposed poses from 240 starts and 48 further moves. DFT took a few steps in 14 trials, and went on to relax 4. The search was for the whole molecule, and didn't look for its reactions, whose products may lie much lower. A further search with PET-MAD, from 80 more starts, let the molecule's ligands slip on its metal, and DFT's trials include its best whole poses. Starts were put in contact, so a barrier may lie between the gas and a structure here.", "known_errors": "Against 25 measured energies of small molecules on bare MgO, TiO₂ and ZnO, r²SCAN+rVV10 passed our check. It missed them by 0.12 eV on average (20% of their mean), always binding too strongly, and changes between like cases by 0.08 eV (23%). The other methods' errors in the energies were 9% in rev-vdW-DF2, 17% in RPBE-D3, 24% in HSE06-D3 and 19% in ωB97M-V. None of those adsorbates had Ru, so this case counts as unchecked. In 76 adsorptions of molecules on silicon and, less often, its oxide and nitride, mostly weak ones, the mean differences from our values corrected to CCSD(T) were 8% (0.05 eV) for r²SCAN+rVV10, 10% for rev-vdW-DF2, 12% for ωB97M-V, 15% for RPBE-D3 and 17% for HSE06-D3. In 70 random cases, two searches that were at least as thorough as this one differed by over 0.05 eV in five (by up to 1.2 eV, or about 50%), and in a sixth only one of them found a minimum with the molecule whole. So a lower structure is missed in a few per cent or more. In 25 cases, 1.3 to 2 times the area moved the energy by 0.02 eV on average (1%), and 0.19 at most. In 27 cases on nine crystalline faces, a slab half as thick again moved it by 0.01 eV on average (1%) and 0.08 at most, but on rutile TiO₂(110) the thickness moved it by up to 0.3 eV (12%).", "notes": ["The face's indices are those of the setting Pbnm. The slab is one sheet, which is too thin for a step that removes Mo."], "doubts": ["Some of these results are doubtful; see the notes after them."], "adsorption_energy_eV": {"r²SCAN+rVV10": -0.56, "rev-vdW-DF2": -0.46, "RPBE-D3": -0.48, "HSE06-D3": -0.48}, "agreement": "The 4 functionals agree on the sign. They span 0.10 eV, or 18% of r²SCAN+rVV10's value.", "log10_of_the_desorption_rate_per_s": {"about": "Only an estimate, which takes the binding energy for the barrier. Its prefactor of 1e16 per second is assumed, and could be off by two or three powers of ten. Each 0.1 eV of error in the energy is about another, and r²SCAN+rVV10 mostly binds too strongly, so the true rate is probably higher, and may lie outside the range. A reaction may come first.", "150 °C": {"r²SCAN+rVV10": 9, "range_over_the_functionals": [9, 11]}, "300 °C": {"r²SCAN+rVV10": 11, "range_over_the_functionals": [11, 12]}}, "in_r²SCAN+rVV10": {"geometry": {"about": "A bond here is a distance within 0.4 Å of the sum of two covalent radii, or 0.3 Å with H.", "binding": "No atom of it is within bonding distance of the surface, and it has no ordinary hydrogen bond.", "pair_that_comes_nearest_to_a_bond_ang": {"adsorbate O to surface Mo": 3.62}, "height_of_its_lowest_O_over_the_outermost_O_ang": 0.94, "its_most_changed_bonds_free_and_adsorbed_ang": {"Ru–C": [[2.223, 2.249], [2.224, 2.249], [2.194, 2.204], [2.195, 2.202]]}, "largest_move_in_the_slab_but_for_H_ang": {"O": 0.1}, "shortest_distance_to_its_periodic_images_ang": 5.05}, "parts_of_the_energy_eV": {"straining_the_slab": 0.03, "straining_the_adsorbate": 0.02, "between_its_periodic_images_without_the_slab": -0.02, "joining_the_two_in_those_shapes": -0.59}, "rVV10's_term_within_the_whole_eV": -0.4, "bader_charges_e": {"net_on_the_adsorbate's_atoms": 0.19}, "dipole_of_the_free_adsorbate_debye": 3.11, "shift_of_the_vacuum_level_on_adsorption_eV": -0.78, "structure": {"about": "In Å, from the slab's nearest atom, with z along the outward normal.", "cell_ang": [[11.036, 0.0, 0.0], [0.0, 11.71, 0.0], [0.0, 0.0, 27.0]], "adsorbate": ["Ru -0.07 2.17 3.36", "C 2.94 2.64 2.85", "C 2.83 2.62 4.38", "C 1.60 1.85 4.83", "C 1.26 0.63 4.19", "C 1.39 0.62 2.77", "C 1.83 1.85 2.20", "H 3.90 2.22 2.52", "H 2.92 3.67 2.47", "H 3.71 2.15 4.82", "H 2.78 3.63 4.78", "H 1.36 1.93 5.89", "H 0.83 -0.22 4.71", "H 1.05 -0.21 2.18", "H 1.76 1.93 1.12", "C 0.10 4.07 3.32", "O 0.28 5.20 3.28", "C -1.48 2.05 4.64", "O -2.31 2.00 5.43", "C -1.25 2.04 1.86", "O -1.93 2.01 0.94"], "nearest_atoms_of_the_slab": ["O 0.00 0.00 0.00", "O 3.62 3.97 0.00", "O 3.61 0.08 0.01", "O -3.79 0.02 0.01", "O -3.80 4.04 0.03", "O 0.00 4.04 0.02", "O -3.74 1.97 -1.82", "O -0.05 1.97 -1.81", "O 3.62 1.97 -1.87", "O -1.89 3.85 -2.15", "Mo -3.74 0.23 -1.64", "Mo -0.05 0.23 -1.66", "O -1.90 -0.05 -2.17", "Mo 3.62 0.23 -1.65", "Mo -3.74 4.14 -1.63", "O 1.78 3.85 -2.20", "Mo -0.05 4.15 -1.64", "O 1.78 -0.05 -2.21"]}}, "orbital_levels_from_the_vacuum_eV": {"about": "A thin slab's edges differ from a thick crystal's, and may be those of either face. An empty level within 1.2 eV of the vacuum is left out.", "r²SCAN+rVV10": {"clean_slab_over_the_whole_zone": {"highest_filled": -8.9, "lowest_empty": -6.58}, "free_adsorbate": {"highest_filled": -5.76, "lowest_empty": -1.55}, "clean_slab_on_the_mesh": {"highest_filled": -9.01, "lowest_empty": -6.4}, "with_the_adsorbate_on_the_mesh": {"highest_filled": -5.67, "lowest_empty": -5.64, "shares_of_those_on_the_adsorbate": [0.93, 0.06]}}, "HSE06": {"clean_slab_over_the_whole_zone": {"highest_filled": -9.62, "lowest_empty": -6.35}, "free_adsorbate": {"highest_filled": -6.18}, "clean_slab_on_the_mesh": {"highest_filled": -9.74, "lowest_empty": -6.15}, "with_the_adsorbate_on_the_mesh": {"highest_filled": -5.97, "lowest_empty": -5.88, "shares_of_those_on_the_adsorbate": [0.97, 0.02]}}}, "notes_on_the_results": {"doubts": ["With the adsorbate the slab has little or no gap in r²SCAN+rVV10, so the energy may depend more than usual on the cell, the mesh and the functional."]}, "runs_below": "They are those on the slab with its adsorbate, and any that ran out of memory. The references' had like inputs, and are left out with their warnings. The first steps were stopped after six on purpose, which the DFT code can call a failure.", "run_times": ["relaxations with a learned potential, and not DFT (93 atoms): 35 s on one shared H100.", "search for poses with the learned potential PET-MAD-S 1.6.0 and D3, 2 runs (93 atoms): 1,095 to 1,135 s each on 16 vCPUs (Intel Xeon).", "r²SCAN+rVV10 first steps from several poses in the DFT code, 4 runs (93 atoms): 455 to 1,768 s each on 8 vCPUs (AMD EPYC, Intel Xeon).", "r²SCAN+rVV10 relaxation, 6 runs (93 atoms): 499 to 1,549 s each on 8 vCPUs (AMD EPYC, Intel Xeon).", "r²SCAN+rVV10 single point, 2 runs (93 atoms): 1,430 to 1,999 s each on 8 vCPUs (AMD EPYC).", "rev-vdW-DF2 and RPBE single points (93 atoms): 136 s on 8 vCPUs (Intel Xeon).", "run in the DFT code that needed more memory: 1,264 s on 8 vCPUs (AMD EPYC).", "HSE06 single point (93 atoms): 748 s on 16 vCPUs (AMD EPYC).", "r²SCAN+rVV10 single point (93 atoms): 285 s on 16 vCPUs (AMD EPYC)."]}